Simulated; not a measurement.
{"formula": "SrAg2ZnF6", "space_group": "P2_1/c", "property": "relaxed structure and formation energy", "method": {"name": "r²SCAN", "program": "dft", "known_error": "On oxides and halides in our tests, it missed measured formation enthalpies by 0.07 eV per atom and volumes by 1% on average. Its competing phases and elements may have used one too. Put on one zero, their energies agreed within 0.13 meV per atom in nine of ten, but about one magnetic run in fifty ended in another state."}, "notes": ["A learned potential took the relaxation's first steps, and DFT finished it. No distortion of lower symmetry was looked for, except any that an order of spins or orbitals brings, so the crystal may be unstable against one.", "The hull is built from a list of measured and predicted phases of these elements, in the same method. Most of those were relaxed by a learned potential and then loosely by DFT, which in a few left the potential's cell as it was.", "In our tests the cohesive energies of 22 transition metals missed by 0.4 eV per atom on average, and a compound carries its elements' errors in proportion.", "A label such as F1 counts that element's sites, in the structure's order.", "Our list of phases has no other structure of this formula, so none was compared.", "r²SCAN puts Cu's and Ag's filled d levels too high, so such a compound's gap is typically 1 to 2 eV too narrow, and can close."], "values": {"formation_energy_eV_per_atom": -2.458, "energy_above_hull_meV_per_atom": 60, "cohesive_energy_eV_per_atom": 3.89, "band_gap_eV": 2.41, "gap_is_direct": false, "least_direct_gap_eV": 2.5, "density_g_per_cm3": 5.5, "volume_Å3_per_atom": 14.56, "magnetic_order": "none", "dimensions_of_bonding": 3, "is_polar": false, "nearest_neighbours_Å": {"Zn–F": 2.0, "Sr–F": 2.38, "Ag–F": 2.4}, "neighbours": {"Ag": "6 F at 2.40 to 2.69 Å [distorted AgF₆ trigonal prism; 2 more F at 3.04 to 3.10 Å]", "Sr": "6 F (2 at 2.38 and 4 at 2.42 Å) [SrF₆ octahedron, angles 84 to 96°]", "Zn": "6 F (2 at 2.00, 2 at 2.04 and 2 at 2.06 Å) [ZnF₆ octahedron]", "F1": "1 Zn at 2.06 Å, 2 Ag at 2.42 and 2.45 Å and 1 Sr at 2.42 Å", "F2": "1 Zn at 2.00 Å, 1 Sr at 2.38 Å and 2 Ag at 2.40 and 2.69 Å", "F3": "1 Zn at 2.04 Å, 2 Ag at 2.40 and 2.66 Å and 1 Sr at 2.42 Å"}, "shortest_distances_of_other_pairs_Å": {"Ag–Zn": 3.36, "Ag–Sr": 3.39}, "lowest_mixture_of_other_formulas": [{"formula": "Ag2ZnF4", "space_group": "Pbam", "share_of_atoms": 0.7, "formation_energy_eV_per_atom": -1.78, "structure_is_from": "OQMD"}, {"formula": "SrF2", "space_group": "Fm-3m", "share_of_atoms": 0.3, "formation_energy_eV_per_atom": -4.24, "structure_is_from": "the Materials Project"}], "energy_above_that_mixture_meV_per_atom": 60}, "structure": {"cell": {"a": 5.796, "b": 6.01, "c": 10.056, "beta": 123.74}, "sites": [["Ag", "4e", 0.2734, 0.0598, 0.752], ["Sr", "2a", 0, 0, 0], ["Zn", "2d", 0.5, 0, 0.5], ["F", "4e", 0.1498, 0.0592, 0.2751], ["F", "4e", 0.2831, 0.6784, 0.0631], ["F", "4e", 0.4032, 0.2196, 0.0731]], "relaxed_in": "r²SCAN", "before_relaxation": {"source": "a calculated one from the Alexandria database", "space_group": "P2_1/c", "cell": {"a": 5.899, "b": 6.103, "c": 10.284, "beta": 123.77}, "sites": [["Ag", "4e", 0.2699, 0.0578, 0.7507], ["Sr", "2a", 0, 0, 0], ["Zn", "2d", 0.5, 0, 0.5], ["F", "4e", 0.1486, 0.0611, 0.2727], ["F", "4e", 0.2821, 0.6803, 0.0616], ["F", "4e", 0.4, 0.22, 0.0727]]}}, "notes_on_the_results": {"notes": ["Through its 6 F, Ag shares edges with 2 Ag, 2 Sr and 2 Zn, and corners with 2 Ag (Ag–F–Ag 127°), 2 Sr and 2 Zn. Through its 6 F, Sr shares edges with 4 Ag, and corners with 4 Ag and 6 Zn. Through its 6 F, Zn shares edges with 4 Ag, and corners with 4 Ag and 6 Sr.", "The formation energy is relative to fcc Ag, fcc Sr (ferromagnetic in r²SCAN, unlike the real metal; the moments lower that metal by about 8 meV per Sr atom), hcp Zn and F₂ molecules.", "No moments survive from a start with parallel spins.", "The band gap is indirect, from the zone-boundary point k = (0.5, 0, 0) to Γ. The least direct gap lies at Γ. Here k is in the reciprocal axes of the conventional cell."]}, "run_times": {"relaxation_and_ground_state": ["The learned potential PET-MAD, first guess at the structure, which DFT may not use (20 atoms): 11 s on 4 vCPUs (AMD EPYC).", "r²SCAN single point (20 atoms, 36 k-points, spin-polarised): 21 s on 4 vCPUs (AMD EPYC).", "r²SCAN single point (20 atoms, 140 k-points): 12 s on 16 vCPUs (AMD EPYC).", "r²SCAN relaxation (20 atoms, 36 k-points, 5 steps): 9 s on 16 vCPUs (AMD EPYC).", "r²SCAN single point with band energies (20 atoms, 36 k-points, bands at 97 k-points): 19 s on 16 vCPUs (AMD EPYC).", "r²SCAN single point with band energies (20 atoms, 36 k-points, bands at 20 k-points): 20 s on 4 vCPUs (AMD EPYC).", "Together these used 14 vCPU-minutes."]}}